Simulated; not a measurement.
{"formula": "Mg3Zr2TiN6", "space_group": "C2/m", "property": "elastic stiffness", "method": {"name": "r²SCAN, from the stresses under strains of about 1% with the atoms relaxed, at 0 K", "program": "dft", "known_error": "In our tests of r²SCAN on semiconductors and insulators without moments, the bulk modulus was typically 6% from the measured one (167 crystals), and the shear modulus 4%, mostly too high (57)."}, "notes": ["The constants are the independent ones, in Voigt's notation, with x along a and y in the plane of a and b.", "The first three moduli are a polycrystal's, as Hill's means of Reuss's and Voigt's bounds, and they give the sound speeds and the Debye temperature. The hydrostatic bulk modulus is a single crystal's, in the limit of zero pressure. The minimum conductivity is Cahill's estimate of what vibrations alone would carry in the same solid fully disordered, at high temperature, and isn't the crystal's.", "An elastically stable crystal can still have unstable vibrations."], "structure": {"cell": {"a": 13.66, "b": 3.15, "c": 6.25, "beta": 102.65}, "sites": [["Mg", "2a", 0, 0, 0], ["Mg", "4i", 0.3379, 0, 0.6682], ["Zr", "4i", 0.3354, 0, 0.1729], ["Ti", "2c", 0, 0, 0.5], ["N", "4i", 0.1583, 0, 0.5819], ["N", "4i", 0.1676, 0, 0.0782], ["N", "4i", 0.4985, 0, 0.2684]], "relaxed_in": "r²SCAN", "starting_structure": "a calculated one from the Alexandria database"}, "values": {"bulk_modulus_GPa": 196, "shear_modulus_GPa": 142, "young_modulus_GPa": 343, "poisson_ratio": 0.21, "elastically_stable": true, "elastic_constants_GPa": {"C11": 313, "C12": 110, "C13": 132, "C22": 459, "C23": 59.1, "C33": 395, "C44": 118, "C55": 169, "C66": 169, "C15": -8.6, "C25": 19.4, "C35": 39.3, "C46": 37.7}, "density_g_per_cm3": 4.9, "hydrostatic_bulk_modulus_GPa": 194, "bulk_modulus_bounds_GPa": [194, 197], "shear_modulus_bounds_GPa": [135, 149], "universal_anisotropy_index": 0.55, "bulk_over_shear_modulus": 1.38, "young_moduli_along_x_y_z_GPa": [247, 417, 329], "linear_compressibilities_along_x_y_z_per_TPa": [1.92, 1.52, 1.71], "longitudinal_sound_speed_km_per_s": 8.86, "transverse_sound_speed_km_per_s": 5.38, "mean_sound_speed_km_per_s": 5.94, "debye_temperature_K": 797, "minimum_lattice_thermal_conductivity_W_per_m_K": 2.2}, "ground_state": {"method": "r²SCAN", "program": "dft", "energy_above_hull_meV_per_atom": 31, "magnetic_order": "none"}, "notes_on_the_results": {"notes": ["The remaining notes are on the crystal's structure and ground state.", "At its size, the gap in r²SCAN is typically 20 to 40% too narrow, by our tests, and can be under half the real one."]}, "run_times": {"this_property": ["r²SCAN relaxation in a fixed cell for the elastic constants, 8 runs (12 atoms, 162 k-points): from 8 s (4 steps) to 16 s (5 steps) on 16 vCPUs (AMD EPYC), summing to 92 s."]}}